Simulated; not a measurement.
{"formula": "BaRhSi2", "space_group": "Cmcm", "property": "optical response and colour of a metal", "method": {"name": "r²SCAN", "program": "dft", "known_error": "In our tests on 21 metals, its reflectance near 633 nm missed the measured one by 4 percentage points in the median, but by 19 to 28 in copper, TiN and AuAl₂, and in an earlier test by 38 in VN."}, "notes": ["The spectrum is that of independent particles, without local fields or spin–orbit coupling. The free electrons' damping isn't calculated, but taken as 0.1 eV. The transitions between bands are smeared by 0.1 eV, and their lifetimes, which would smooth peaks and dips, are left out.", "A reflectance is a flat surface's at normal incidence, and the colour is that of its mirror reflection in daylight. They and ε are means over polarisations. The film is free-standing and has that mean ε, and the sunlight is AM1.5G. The sphere is far smaller than the wavelength, and a value for a range is a mean over photon energy.", "The lowest plasmon is taken as the first energy at which ε₁ rises through zero with an ε₂ under 2, or under 5 if that zero is sharp. The strongest peak of energy loss can lie far higher. Over 8 eV ε₁ often grazes zero, so the plasmon can be many eV wide, and another zero could have counted. Its energy hasn't been tested against measurement."], "caution": "The crystal's structure or ground state is in some doubt; see the notes after the results.", "structure": {"cell": {"a": 4.029, "b": 12.56, "c": 6.846}, "sites": [["Ba", "4c", 0, 0.0522, 0.25], ["Rh", "4c", 0, 0.7836, 0.25], ["Si", "8f", 0, 0.3146, 0.0569]], "relaxed_in": "r²SCAN", "starting_structure": "a guess, made by putting other elements into a known structure and scaling its cell"}, "values": {"unscreened_plasma_energy_of_free_electrons_eV": 4.12, "least_unscreened_plasma_energy_over_polarisations_eV": 2.51, "polarisation_of_plasmon_and_onset": "along a", "lowest_plasmon_eV": 12.87, "interband_onset_eV": null, "reflectance_percent": {"450 nm": 37, "550 nm": 36, "633 nm": 43, "650 nm": 45}, "permittivity_at_633_nm": {"ε1": -0.74, "ε2": 9.3}, "interband_ε2": {"0.5 eV": 40, "0.75 eV": 31, "1 eV": 23, "1.25 eV": 18, "1.5 eV": 13, "2 eV": 8.8, "3 eV": 9.1, "5 eV": 6.9}, "plasmonic_quality_−ε1/ε2_at_633_nm": 0.08, "colour_CIELAB": {"L*": 68, "a*": 5, "b*": 0, "C*": 5}, "sunlight_absorbed_by_an_opaque_piece_percent": 49, "daylight_through_a_10_nm_film_percent": 45, "width_of_hyperbolic_range_eV": 0.0, "absorption_of_a_small_sphere_in_water_um2_per_um3": {"400 to 700 nm": 21, "700 to 1350 nm": 7.7}, "mean_interband_ε2_from_800_to_2500_nm": 24}, "ground_state": {"method": "r²SCAN", "program": "dft", "energy_above_hull_meV_per_atom": 54, "magnetic_order": "none"}, "notes_on_the_results": {"notes": ["The free electrons' plasma energy is 4.12 eV (5.3 along a, 2.5 along b and 4.0 along c). The plasmon is given for light polarised along a, where the crystal conducts best. That polarisation's ε₁ first rises through zero at 2.12 eV, but with an ε₂ of 7.9 that is too damped to count as a plasmon. The lowest zero that is sharp, or has little loss, is the plasmon at 12.87 eV.", "Up to 8 eV, the mean ε₂ of the transitions between bands has a local peak of 7.3 at 7.0 eV. For light polarised along a, the ε₂ of the transitions between bands is already over 1 at 0.3 eV, the lowest energy that is looked at, so no onset is given. A clear window, in which it stays under 1 just above the plasmon, is looked for only where the plasmon lies under 5 eV.", "At 633 nm, by axis, ε is −2.0 + 7.3i along a, 2.7 + 8.6i along b and −2.9 + 12i along c. Depending on the polarisation, it reflects 44% along a, 35% along b and 51% along c, a contrast of 16 points.", "The absorption of a small sphere of it in water has no strong, clear peak between 0.5 and 5 eV, but rises to 47 μm² per μm³ by 5 eV. The sphere's plasmon needs ε₁ near −3.5 and a small ε₂.", "From 0.58 eV to 2.21 eV, ε₁ is negative for one polarisation and positive for another, and that is the widest of several such stretches. But to count as hyperbolic it has to be larger in size than ε₂ in both, and no such range is 0.05 eV wide. Within that stretch it comes nearest at 1.24 eV, where ε is −22 + 13i along a, 6.9 + 13i along b and −14 + 32i along c.", "The remaining notes are on the crystal's structure and ground state.", "The crystal's relaxation moved far from the starting structure."]}, "run_times": {"this_property": ["r²SCAN single point with independent-particle optics (8 atoms, 384 k-points, 107 bands, k·p interpolation between the k-points): 85 s on 4 vCPUs (AMD EPYC)."]}}